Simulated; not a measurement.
{"formula": "Ca2B8O15", "space_group": "P-1", "property": "Bader charges", "method": {"name": "r²SCAN, with Bader's analysis of the density", "program": "our DFT code", "known_error": "In our tests on over 100 crystals, our DFT code's and VASP's mean charges of an element differed by 0.01 e in the median, and by about 0.3 e at most, in perchlorates, where our DFT code's match a calculation with all the electrons."}, "notes": ["Sites are numbered by element in the order of the structure's list, and are given only where an element's atoms differ by 0.05 e or more.", "A Bader charge is not an oxidation state: in a salt it's usually smaller, and in an alloy it also counts how the atoms share the space.", "Our own script averages the atoms' charges, and gives any maximum of the density on a bond between two like atoms of a non-metal or metalloid to those atoms.", "The remaining notes are on the crystal's structure and ground state.", "Where the moments lie on non-metals, the gap in r²SCAN can be far narrower than a hybrid functional's.", "r²SCAN can choose the wrong magnetic order, or give one to a crystal that really has none."], "caution": "The crystal's structure or ground state is in some doubt; see the notes after the results.", "structure": {"cell": {"a": 6.465, "b": 9.434, "c": 9.769, "alpha": 115.43, "beta": 89.8, "gamma": 100.07}, "sites": [["Ca", "2i", 0.0214, 0.2025, 0.2498], ["Ca", "2i", 0.339, 0.1762, 0.678], ["B", "2i", 0.0324, 0.1585, 0.9298], ["B", "2i", 0.0873, 0.3969, 0.6342], ["B", "2i", 0.2249, 0.828, 0.4719], ["B", "2i", 0.26, 0.9526, 0.2821], ["B", "2i", 0.2597, 0.5402, 0.3411], ["B", "2i", 0.3086, 0.7521, 0.0198], ["B", "2i", 0.4264, 0.5993, 0.76], ["B", "2i", 0.4356, 0.8262, 0.6818], ["O", "2i", -0.0055, 0.7627, 0.4492], ["O", "2i", 0.0407, 0.9301, 0.2292], ["O", "2i", 0.0423, 0.4936, 0.3419], ["O", "2i", 0.1164, 0.7618, 0.968], ["O", "2i", 0.1003, 0.0476, 0.9901], ["O", "2i", 0.2148, 0.2608, 0.9167], ["O", "2i", 0.2813, 0.9565, 0.4307], ["O", "2i", 0.2904, 0.4368, 0.689], ["O", "2i", 0.2914, 0.8972, 0.6378], ["O", "2i", 0.3544, 0.115, 0.2952], ["O", "2i", 0.3404, 0.6981, 0.7023], ["O", "2i", 0.3445, 0.6979, 0.3897], ["O", "2i", 0.3692, 0.8312, 0.1734], ["O", "2i", 0.3583, 0.4152, 0.2879], ["O", "2i", 0.4385, 0.6667, 0.9233]], "relaxed_in": "r²SCAN", "starting_structure": "a calculated one from the Materials Project"}, "values": {"mean_charges_e": {"Ca": 1.68, "B": 2.43, "O": -1.52}, "charges_of_unlike_sites_e": {"O1": -1.64, "O2": -1.54, "O3": -1.64, "O4": -1.63, "O5": -0.82, "O6": -0.94, "O7": -1.63, "O8": -1.62, "O9": -1.63, "O10": -1.62, "O11": -1.63, "O12": -1.63, "O13": -1.63, "O14": -1.62, "O15": -1.59}, "mean_basin_volumes_Å3": {"Ca": 12.1, "B": 1.4, "O": 14.7}}, "ground_state": {"method": "r²SCAN", "program": "our DFT code", "energy_above_hull_meV_per_atom": 73, "magnetic_order": "ferromagnetic", "kind_of_order_is_decided_in_this_method": false}, "notes_on_the_results": {"notes": ["The basins leave out 3% of the cell, where the density is under 0.001 electrons per bohr³.", "The remaining notes are on the crystal's structure and ground state.", "The crystal's relaxation moved far from the starting structure.", "The magnetic order is undecided, since the lowest states are too close to rank with confidence.", "The gap depends on the order: in r²SCAN and on the same k-points, another state, with opposed spins and no net moment, has a gap that is 0.08 eV wider."]}, "run_times": {"this_property": ["Our DFT code, r²SCAN single point with Bader charges (50 atoms, 80 k-points, spin-polarised): 2.3 min on 16 vCPUs (AMD EPYC)."]}}